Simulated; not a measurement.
{"formula": "Ag2SeO4", "space_group": "Fddd", "property": "core-level shift in X-ray photoemission", "of": {"line": "O 1s", "reference": "IrO₂, in space group 136"}, "method": {"name": "r²SCAN without spin–orbit coupling, with a core electron taken out of one atom in a supercell of 42 atoms, and the valence electrons relaxed (ΔSCF). Our own script subtracts the reference crystal's result", "program": "VASP 6.6.1, with our DFT code and pydefect 0.10.1 for a charged supercell's images", "known_error": "In our tests on 16 lines of oxides with a gap, 11 shifts were 0.4 to 1.5 eV above the measured ones, by 1.1 on average, and the others, which were Ti's and those of the narrow-gap Bi₂O₂Se, were up to 0.8 below them."}, "notes": ["The hole leaves the supercell charged. The screening part includes a correction of +0.62 eV for its periodic images, with the electrons' permittivity of 3.8 to 4.0 that our DFT code gives in r²SCAN.", "Counted from the valence band's top, as the known error's measurements of such crystals are too, a shift tells as much of that top as of the atom's charge. Counted from the Fermi level, as most spectra are, the line would lie higher by up to that top's real distance from the conduction band. The top is r²SCAN's, whose error differs between kinds of state, so a small shift between two crystals with unlike tops may be the functional's.", "A positive shift is a higher binding energy than the reference's. The initial-state part is from the level's depth in the ground state, and the screening part is positive where the hole is screened less well than in the reference. Satellites, vibrations and surfaces are left out.", "The level's depth is from the crystal's own cell, and the screening part from two runs of the supercell with the same settings, with the hole and without. There the hole's atom is a species of its own, and the others may have softer PAW files.", "The reference was calculated at its measured structure.", "The remaining notes are on the crystal's structure and ground state.", "r²SCAN puts Cu's and Ag's filled d levels too high, so such a compound's gap is typically 0.8 to 1.5 eV too narrow, and can close."], "caution": "The crystal's structure or ground state is in some doubt; see the notes after the results.", "structure": {"origin_choice": 2, "cell": {"a": 5.818, "b": 11.063, "c": 12.824}, "sites": [["Ag", "16f", 0.125, 0.427, 0.125], ["Se", "8a", 0.125, 0.125, 0.125], ["O", "32h", 0.0347, 0.2856, 0.4492]], "relaxed_in": "r²SCAN", "starting_structure": "a measured one from the Crystallography Open Database"}, "values": {"binding_energy_from_the_valence_band_top_eV": 530.18, "binding_energy_shift_eV": 0.18, "initial_state_part_eV": -1.38, "screening_part_eV": 1.56, "counted_from": "the valence band's top", "reference_counted_from": "the Fermi level"}, "ground_state": {"method": "r²SCAN", "program": "our DFT code", "energy_above_hull_meV_per_atom": 0, "magnetic_order": "none"}, "notes_on_the_results": {"notes": ["The remaining notes are on the crystal's structure and ground state.", "Its cell's b ends 6% longer than in the measured structure from which it began, which is beyond the usual error."]}, "run_times": {"this_property": ["Our DFT code, r²SCAN DFPT permittivity and Born charges with their ground state (14 atoms, 192 k-points, further k-points of its own for the field's response): 51 s on 16 vCPUs (AMD EPYC).", "pydefect, image-charge correction: 2 s on 4 vCPUs (AMD EPYC).", "Its runs, timed or not, include those on its reference."]}}